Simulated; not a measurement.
{"title": "In in place of Si, by its depth in Si(001)-2×1, with its top layer of Ge", "sort": "surface segregation", "process": "epitaxy on Si from the vapour, or its doping, pretreatment or contamination", "equation": "In (deep) + Si (shallow) → In (shallow) + Si (deep)", "surface": "Si(001)-2×1, with its top layer of Ge: rows of dimers, eight to a cell. It is clean.", "series": [{"series": "surface segregation, as the dopant changes (crystal: Si; face: (001)-2×1; cover: none; top layers: with its top layer of Ge; where the dopant replaces only Si, whose outermost layer is the buried second one)", "what_changes": "the dopant", "here": "In"}, {"series": "surface segregation, as the top layers change (dopant: In; crystal: Si; face: (001)-2×1; cover: none)", "what_changes": "the top layers", "here": "with its top layer of Ge, where the dopant replaces only Si, whose outermost layer is the buried second one"}], "method": {"slab": "The slab has 14 atomic layers, and was built at the bulk's r²SCAN+rVV10 lattice constants. Its lowest two layers are held, as is the underside's ending of H. The top's reconstruction and cover were chosen, and weren't tested against others. The dopant was relaxed from the lattice's sites. No other form, such as an interstitial, was searched for. For this record DFT relaxed all but the 64 held atoms of the slab's 256 (InGe₁₆Si₂₀₇H₃₂), in a periodic cell of 15.37 by 15.37 Å at 90° (2.36 nm²) that is 32.5 Å high.", "dft": "Plane-wave PAW DFT in our DFT code, with a cutoff of 510 eV (around which the plane waves fade out), the single k-point (0.25, 0.25), Gaussian smearing of 0.02 eV and a dipole correction. Structures were converged on r²SCAN+rVV10's own forces, to 0.03 eV/Å unless a doubt says otherwise, by our optimiser, in which a learned potential only chooses the next point. Each energy is then a single point with a search for lower electronic states, magnetic ones included. The values in HSE06-D3(BJ), rev-vdW-DF2 and RPBE are such single points on r²SCAN+rVV10's structures, and not those methods' own minima or saddles. RPBE has no dispersion term, so can put a state that dispersion binds, as it does a large adsorbed molecule, far too high.", "search": "Each slab was relaxed by DFT from the built lattice, with no search for rebuilt forms, so a lower form may exist. DFT also began from forms that like cases had found.", "warnings": "The optimiser's points go through the program's interface for dynamics, which can warn of a trajectory's energy whenever the search jumps to an unrelated structure. A real change of electronic state at a given structure shows against its single point, and is then listed as a doubt."}, "known_errors": ["This sort of step missed our check against measurements. Against 6 measured segregation enthalpies on Si(001) and Ge(001), r²SCAN+rVV10 was off by 0.29 eV on average (53% of their mean size), and too low in 4. On the same structures the error was 0.30 eV (53%) in HSE06-D3(BJ), 0.26 eV (47%) in rev-vdW-DF2, 0.28 eV (51%) in RPBE. Of 9 differences over 0.3 eV between those cases, r²SCAN+rVV10 had the right sign in 8, and was off by 0.39 eV (72%) on average. The references are all one laboratory's, from growth that may not have reached equilibrium, and no compound was checked.", "On our structures, mostly of non-metals, VASP's single points repeated 133 of r²SCAN+rVV10's barriers to 0.008 eV on average (1% of their mean size), and 159 reaction energies to 0.012 eV (1%). A finer k-mesh moved such values by under 0.01 eV on average (under 1%), and by 0.17 eV at most.", "Segregation energies can depend more on the k-mesh than that average, where the dopant gives a carrier. A dopant can also give its carrier to the surface's own states, and its energy then needn't have levelled off by the deep reference's layer.", "Energies are electronic ones, extrapolated to no smearing, with no zero-point, thermal or entropy terms and no spin–orbit coupling. They hold for this slab and coverage, and the slab's size wasn't varied for this case."], "doubts": ["Some of these results are doubtful; see the notes after them."], "values": [{"quantity": "segregation energy to the second atomic layer", "definition": "The neutral slab's energy with the In atom there, less that with it in the ninth atomic layer, so it's negative where the shallower site is favoured. There is one In atom to 236 Å² of the face, so neither state is the dilute bulk's. A state whose carrier was spread out was also relaxed from the structure and moments of one in which it's trapped.", "eV": {"r²SCAN+rVV10": -0.89, "HSE06-D3(BJ)": -0.91, "rev-vdW-DF2": -0.96, "RPBE": -1.0}, "agreement": "The slab's 3 methods with dispersion agree on the sign, and span 0.07 eV, or 8% of r²SCAN+rVV10's value. RPBE, without dispersion, has the same sign as r²SCAN+rVV10."}, {"quantity": "segregation energy to the third atomic layer (between the dimer rows)", "definition": "As for the value before, at this site.", "eV": {"r²SCAN+rVV10": -0.47, "HSE06-D3(BJ)": -0.43, "rev-vdW-DF2": -0.49, "RPBE": -0.55}, "agreement": "The slab's 3 methods with dispersion agree on the sign, and span 0.06 eV, or 13% of r²SCAN+rVV10's value. RPBE, without dispersion, has the same sign as r²SCAN+rVV10."}, {"quantity": "segregation energy to the third atomic layer (under a dimer row)", "definition": "As for the value before, at this site.", "eV": {"r²SCAN+rVV10": -0.83, "HSE06-D3(BJ)": -0.79, "rev-vdW-DF2": -0.68, "RPBE": -0.64}, "agreement": "The slab's 3 methods with dispersion agree on the sign, and span 0.15 eV, or 18% of r²SCAN+rVV10's value. RPBE, without dispersion, has the same sign as r²SCAN+rVV10."}, {"quantity": "segregation energy to the fourth atomic layer (between the dimer rows)", "definition": "As for the value before, at this site.", "eV": {"r²SCAN+rVV10": -0.36, "HSE06-D3(BJ)": -0.34, "rev-vdW-DF2": -0.37, "RPBE": -0.42}, "agreement": "The slab's 3 methods with dispersion agree on the sign, and span 0.03 eV, or 8% of r²SCAN+rVV10's value. RPBE, without dispersion, has the same sign as r²SCAN+rVV10."}, {"quantity": "segregation energy to the fourth atomic layer (under a dimer row)", "definition": "As for the value before, at this site.", "eV": {"r²SCAN+rVV10": -0.67, "HSE06-D3(BJ)": -0.52, "rev-vdW-DF2": -0.47, "RPBE": -0.48}, "agreement": "The slab's 3 methods with dispersion agree on the sign, and span 0.20 eV, or 30% of r²SCAN+rVV10's value. RPBE, without dispersion, has the same sign as r²SCAN+rVV10."}, {"quantity": "segregation energy to the sixth atomic layer", "definition": "As for the value before, at this site.", "eV": {"r²SCAN+rVV10": -0.08, "HSE06-D3(BJ)": -0.07, "rev-vdW-DF2": -0.09, "RPBE": -0.08}, "agreement": "The slab's 3 methods with dispersion agree on the sign, and span 0.02 eV. RPBE, without dispersion, has the same sign as r²SCAN+rVV10."}], "notes": ["HSE06-D3(BJ)'s values are less sure, since the program warned of the state “In in the third atomic layer (between the dimer rows)”, the state “In in the fourth atomic layer (between the dimer rows)” and the state “In in the sixth atomic layer” (gap may close)."], "states": {"about": "All of these are r²SCAN+rVV10's, unless a key names another method. An atom's number is its place in the cell, and a bonded neighbour is any atom within about 1.3 times the sum of the covalent radii, which at a saddle can be a mere contact. Bader's charges are left out where their basins were doubtful, and on a slab with covalent bonds between like atoms, where their signs can mislead. Löwdin's are on another scale, and are too positive by the electrons that their orbitals miss, as their mean shows. Atoms' moments are Hirshfeld's. A slab's gap and edges are those of the whole thin slab at its k-points, surface states and underside included, so they aren't the material's own. Those points omit Γ, so they can overstate even the slab's gap, and serve only to compare states. The dipole is the whole cell's, and is positive where its positive end is on top.", "each": [{"state": "In in the second atomic layer", "formula": "InGe₁₆Si₂₀₇H₃₂", "forms_relaxed_by_dft": 5, "bonded_neighbours_Å": {"In23": "Si38 2.55, Si39 2.79, Ge7 2.64, Ge11 2.65"}, "loewdin_charges_e": {"In23": 0.1, "mean of all atoms": 0.04}, "moments_muB": {"cell": 1.0, "Ge7": 0.21}, "gap_eV": {"r²SCAN+rVV10": 0.28, "HSE06-D3(BJ)": 0.54}, "band_edges_from_the_vacuum_eV": {"r²SCAN+rVV10": {"highest_filled": -5.11, "lowest_empty": -4.83}, "HSE06-D3(BJ)": {"highest_filled": -5.22, "lowest_empty": -4.68}}, "dipole_e_Å": -0.1, "positions_Å": "Ge7 8.82 3.96 24.13; Ge11 8.42 8.09 25.27; In23 7.54 6.21 23.62; Si38 5.63 5.81 21.97; Si39 9.68 5.63 21.92"}, {"state": "In in the third atomic layer (between the dimer rows)", "formula": "InGe₁₆Si₂₀₇H₃₂", "forms_relaxed_by_dft": 3, "bonded_neighbours_Å": {"In38": "Si23 2.53, Si22 2.53, Si54 2.60, Si58 2.61"}, "loewdin_charges_e": {"In38": -0.01, "mean of all atoms": 0.04}, "moments_muB": {"cell": 1.0, "Si58": 0.11}, "gap_eV": {"r²SCAN+rVV10": 0.14, "HSE06-D3(BJ)": 0.33}, "band_edges_from_the_vacuum_eV": {"r²SCAN+rVV10": {"highest_filled": -5.17, "lowest_empty": -5.03}, "HSE06-D3(BJ)": {"highest_filled": -5.3, "lowest_empty": -4.98}}, "dipole_e_Å": -0.15, "positions_Å": "Si22 3.61 5.95 23.53; Si23 7.92 5.60 23.53; In38 5.76 5.76 22.23; Si54 5.74 3.77 20.57; Si58 5.79 7.78 20.57"}, {"state": "In in the third atomic layer (under a dimer row)", "formula": "InGe₁₆Si₂₀₇H₃₂", "forms_relaxed_by_dft": 2, "bonded_neighbours_Å": {"In39": "Si55 2.54, Si59 2.60, Si24 2.68, Si23 2.69, Ge8 2.99, Ge11 3.12"}, "loewdin_charges_e": {"In39": 0.08, "mean of all atoms": 0.04}, "moments_muB": {"cell": 1.0, "Ge7": 0.36, "Ge11": 0.11}, "gap_eV": {"r²SCAN+rVV10": 0.47, "HSE06-D3(BJ)": 0.74}, "band_edges_from_the_vacuum_eV": {"r²SCAN+rVV10": {"highest_filled": -5.01, "lowest_empty": -4.54}, "HSE06-D3(BJ)": {"highest_filled": -5.06, "lowest_empty": -4.32}}, "dipole_e_Å": -0.03, "positions_Å": "Ge8 10.86 3.98 24.16; Ge11 8.57 7.68 24.23; Si23 7.43 5.76 23.66; Si24 11.73 6.05 23.63; In39 9.59 5.68 22.05; Si55 9.55 3.74 20.42; Si59 9.65 7.75 20.48"}, {"state": "In in the fourth atomic layer (between the dimer rows)", "formula": "InGe₁₆Si₂₀₇H₃₂", "forms_relaxed_by_dft": 3, "bonded_neighbours_Å": {"In58": "Si75 2.53, Si74 2.54, Si42 2.58, Si38 2.59"}, "loewdin_charges_e": {"In58": -0.01, "mean of all atoms": 0.04}, "moments_muB": {"cell": 1.0}, "gap_eV": {"r²SCAN+rVV10": 0.12, "HSE06-D3(BJ)": 0.3}, "band_edges_from_the_vacuum_eV": {"r²SCAN+rVV10": {"highest_filled": -5.07, "lowest_empty": -4.95}, "HSE06-D3(BJ)": {"highest_filled": -5.19, "lowest_empty": -4.89}}, "dipole_e_Å": -0.01, "positions_Å": "Si38 5.76 5.62 22.25; Si42 5.77 9.75 22.25; In58 5.81 7.70 20.70; Si74 3.80 7.68 19.13; Si75 7.78 7.69 19.12"}, {"state": "In in the fourth atomic layer (under a dimer row)", "formula": "InGe₁₆Si₂₀₇H₃₂", "forms_relaxed_by_dft": 4, "bonded_neighbours_Å": {"In59": "Si75 2.57, Si76 2.57, Si39 2.76, Si43 2.76"}, "loewdin_charges_e": {"In59": 0.12, "mean of all atoms": 0.04}, "moments_muB": {"cell": 1.0, "Ge3": 0.53}, "gap_eV": {"r²SCAN+rVV10": 0.61, "HSE06-D3(BJ)": 0.93}, "band_edges_from_the_vacuum_eV": {"r²SCAN+rVV10": {"highest_filled": -5.04, "lowest_empty": -4.43}, "HSE06-D3(BJ)": {"highest_filled": -5.11, "lowest_empty": -4.18}}, "dipole_e_Å": -0.1, "positions_Å": "Si39 9.62 5.34 22.21; Si43 9.61 10.03 22.21; In59 9.62 7.69 20.76; Si75 7.55 7.69 19.24; Si76 11.69 7.69 19.25"}, {"state": "In in the sixth atomic layer", "formula": "InGe₁₆Si₂₀₇H₃₂", "forms_relaxed_by_dft": 3, "bonded_neighbours_Å": {"In87": "Si103 2.52, Si71 2.53, Si75 2.53, Si102 2.55"}, "loewdin_charges_e": {"In87": -0.03, "mean of all atoms": 0.04}, "moments_muB": {"cell": 1.0}, "gap_eV": {"r²SCAN+rVV10": 0.09, "HSE06-D3(BJ)": 0.26}, "band_edges_from_the_vacuum_eV": {"HSE06-D3(BJ)": {"highest_filled": -5.21, "lowest_empty": -4.95}}, "dipole_e_Å": -0.09, "positions_Å": "Si71 7.57 3.69 19.31; Si75 7.64 7.85 19.32; In87 7.68 5.77 17.87; Si102 5.61 5.76 16.38; Si103 9.74 5.77 16.42"}, {"state": "In in the ninth atomic layer", "formula": "InGe₁₆Si₂₀₇H₃₂", "forms_relaxed_by_dft": 3, "bonded_neighbours_Å": {"In139": "Si123 2.51, Si151 2.51, Si155 2.53, Si122 2.57"}, "loewdin_charges_e": {"In139": -0.03, "mean of all atoms": 0.04}, "moments_muB": {"cell": 1.0, "Si122": 0.12}, "gap_eV": {"r²SCAN+rVV10": 0.11, "HSE06-D3(BJ)": 0.3}, "band_edges_from_the_vacuum_eV": {"r²SCAN+rVV10": {"highest_filled": -5.06, "lowest_empty": -4.95}, "HSE06-D3(BJ)": {"highest_filled": -5.22, "lowest_empty": -4.92}}, "dipole_e_Å": 0.0, "positions_Å": "Si122 5.61 7.72 15.21; Si123 9.75 7.70 15.28; In139 7.74 7.68 13.78; Si151 7.68 5.64 12.33; Si155 7.66 9.76 12.33"}]}, "notes_on_the_results": {"doubts": ["In the deep reference the dopant's carrier is spread out, while with the dopant in some shallower sites it's trapped on one other atom. Those values include that trapping, which a hybrid tends to favour.", "The slab is bonded otherwise in the state “In in the fourth atomic layer (under a dimer row)” than in “In in the ninth atomic layer” (Ge7–Si39 and Ge15–Si43 formed), so the energy between them includes that rebuilding."]}, "run_times": ["a run of our DFT code that needed more memory, 23 runs (256 atoms): 341 to 2,708 s each on 16 vCPUs (AMD EPYC, Intel Xeon).", "r²SCAN+rVV10 relaxation in our DFT code, with the learned potential PET-MAD choosing the steps, 23 runs (256 atoms): 405 to 2,617 s each on 32 vCPUs (AMD EPYC, AMD EPYC 9755, Intel Xeon).", "r²SCAN+rVV10 single point in our DFT code, with a search for lower electronic states, 23 runs (256 atoms): 315 to 1,552 s each on 16 vCPUs (AMD EPYC, AMD EPYC 9755, Intel Xeon, Intel Xeon 6975P-C).", "rev-vdW-DF2 single point in our DFT code, with a search for lower electronic states, 7 runs (256 atoms): 237 to 1,272 s each on 16 vCPUs (AMD EPYC, AMD EPYC 9755, Intel Xeon).", "RPBE single point in our DFT code, with a search for lower electronic states, 7 runs (256 atoms): 201 to 817 s each on 16 vCPUs (AMD EPYC, AMD EPYC 9755, Intel Xeon).", "HSE06-D3(BJ) single point in our DFT code, with a search for lower electronic states, 2 runs (256 atoms): 942 to 965 s each on 32 vCPUs (AMD EPYC).", "HSE06-D3(BJ) single point in our DFT code, with a search for lower electronic states, 5 runs (256 atoms): 40 to 45 s each on one H100."]}